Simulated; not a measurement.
{"formula": "Cs2USbS6", "space_group": "R-3m", "property": "magnetic ground state among collinear orders", "method": {"name": "r²SCAN+rVV10", "program": "dft", "known_error": "On compounds of Ce, Yb and the actinides in our tests, it told rightly whether a magnet has a net moment or is an antiferromagnet in 29 of 41, and gave moments to 30 of 43 that have no magnetic order. Its competing phases and elements may have used any of our builds. Put on one zero, their energies agreed within 0.13 meV per atom in nine of ten, but about one magnetic run in fifty ended in another state."}, "notes": ["The values leave out spin–orbit coupling.", "Without spin–orbit coupling, a narrow gap in r²SCAN+rVV10 of a compound of Sb, Te, Hg or Tl can be too wide as well as too narrow."], "structure": {"cell": {"a": 7.393, "c": 36.676}, "sites": [["Cs", "6c", 0, 0, 0.1268], ["Cs", "6c", 0, 0, 0.2909], ["U", "6c", 0, 0, 0.4124], ["Sb", "3a", 0, 0, 0], ["Sb", "3b", 0, 0, 0.5], ["S", "18h", 0.1567, 0.8433, 0.4588], ["S", "18h", 0.1642, 0.8358, 0.6239]], "relaxed_in": "r²SCAN+rVV10", "starting_structure": "a calculated one from the Alexandria database"}, "values": {"magnetic_order": "none", "kind_of_order_is_decided_in_this_method": true, "net_moment_μB_per_formula_unit": 0.0}, "ground_state": {"method": "r²SCAN+rVV10", "program": "dft", "energy_above_hull_meV_per_atom": 57}, "notes_on_the_results": {"notes": ["No moments survive from a start with parallel spins."]}}